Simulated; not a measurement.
{"formula": "Zr4Ru5Al", "space_group": "P4/mmm", "property": "electric field gradients and quadrupole couplings", "method": {"name": "r²SCAN", "program": "dft", "known_error": "In our tests on 74 crystals, 83 quadrupole couplings of various elements lay typically 10% from the measured ones, and within 25% four times in five, though small ones can be far off."}, "notes": ["The gradients are for atoms at rest. Vzz is the tensor's principal value of largest size. A coupling is the size of eQVzz/h, for the isotope's tabulated quadrupole moment Q (Stone, IAEA, INDC(NDS)-0833, 2021). A site's number counts its element's sites in the structure's order."], "caution": "Some of these results are doubtful; see the notes after them.", "structure": {"cell": {"a": 3.225, "c": 15.915}, "sites": [["Zr", "2g", 0, 0, 0.1038], ["Zr", "2g", 0, 0, 0.3115], ["Ru", "1c", 0.5, 0.5, 0], ["Ru", "2h", 0.5, 0.5, 0.2049], ["Ru", "2h", 0.5, 0.5, 0.4094], ["Al", "1b", 0, 0, 0.5]], "relaxed_in": "r²SCAN", "starting_structure": "a calculated one from the Open Quantum Materials Database"}, "values": {"sites": {"Zr1": {"Vzz_1e21_V_per_m2": null}, "Zr2": {"Vzz_1e21_V_per_m2": null}, "Ru1": {"Vzz_1e21_V_per_m2": 0.75, "asymmetry": 0.0, "isotope": "101Ru", "quadrupole_coupling_size_MHz": 8.39, "highest_NQR_line_MHz": 2.52}, "Ru2": {"Vzz_1e21_V_per_m2": 1.14, "asymmetry": 0.0, "isotope": "101Ru", "quadrupole_coupling_size_MHz": 12.7, "highest_NQR_line_MHz": 3.8}, "Ru3": {"Vzz_1e21_V_per_m2": -5.88, "asymmetry": 0.0, "isotope": "101Ru", "quadrupole_coupling_size_MHz": 65.4, "highest_NQR_line_MHz": 19.6}, "Al": {"Vzz_1e21_V_per_m2": -1.4, "asymmetry": 0.0, "Vzz_axis": "along c (towards a neighbouring Zr)", "isotope": "27Al", "quadrupole_coupling_size_MHz": 4.98, "highest_NQR_line_MHz": 1.49}}}, "ground_state": {"method": "r²SCAN", "program": "dft", "energy_above_hull_meV_per_atom": 21, "magnetic_order": "none"}, "notes_on_the_results": {"notes": ["In 10²¹ V/m², Vzz comes out as −0.02 (asymmetry 0.00) at Zr1 and under 0.005 in size at Zr2. That isn't given as a value, since it changes much with the k-points.", "By Löwdin's projections, Al's p orbital along the axis of Vzz holds 0.82 electrons, and the two across it 0.70 each on average. These counts move charge from anions to cations, so they compare only between sites with like neighbours, and to about 0.03 electron. In our tests an imbalance of under 0.2 electron followed the gradient poorly.", "At Ru1, Ru2 and Ru3, a coarser mesh of k-points may change the gradient by up to a quarter, or by 0.04 × 10²¹ V/m² where it is small."]}, "run_times": {"this_property": ["r²SCAN single point with electric field gradients, 2 runs (10 atoms): 10 s (1,176 k-points) and 16 s (2,400 k-points) on 16 vCPUs (AMD EPYC).", "r²SCAN single point (10 atoms, 512 k-points): 21 s on 4 vCPUs (AMD EPYC).", "Together these used 8.3 vCPU-minutes."]}}